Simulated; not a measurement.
{"formula": "NaBH4", "space_group": "P4_2/nmc", "property": "point defect", "of": {"defect": "interstitial Na"}, "method": {"name": "r²SCAN supercell at one k-point, searched from several starting structures in PBEsol, corrected for its size, and set against HSE06's band edges", "program": "VASP 6.6.1, with our DFT code for the band edges and the permittivity, and pydefect 0.10.1 for the correction"}, "notes": ["Charges from +1 to −1 were calculated, in a supercell of 96 atoms whose images lie 10.4 Å apart. There, at one mean-value k-point, away from Γ, VASP relaxed seven defect structures with PBEsol, and then, with r²SCAN, the best at each charge that the defect held. A relaxation stops, often at its first step in the second functional, once it is predicted to gain under 4 meV more in the first or 8 meV in the second, and that gain is counted. One that runs out of steps may have up to 50 meV left. The size correction (after Kumagai and Oba) uses a static permittivity of 4.9 to 7.6 by axis.", "Only its likeliest places were calculated, so a lower one may have been missed. Only the nearest neighbours are listed, so longer bonds may be left out.", "The remaining notes are on the crystal's structure and ground state.", "The gap in r²SCAN is typically 20 to 30% too narrow, by our tests."], "caution": "Some of these results are doubtful; see the notes after them.", "values": {"stable_charges": null, "transition_levels": null, "formation_energy_with_fermi_level_at_valence_band_top_eV": null, "formation_energy_with_fermi_level_in_mid_gap_eV": null}, "structure": {"origin_choice": 2, "cell": {"a": 4.294, "c": 5.803}, "sites": [["Na", "2a", 0.75, 0.25, 0.75], ["B", "2b", 0.75, 0.25, 0.25], ["H", "8g", 0.25, 0.5175, 0.6295]], "relaxed_in": "r²SCAN", "starting_structure": "a calculated one from the Materials Project"}, "ground_state": {"method": "r²SCAN", "program": "our DFT code", "energy_above_hull_meV_per_atom": 0, "magnetic_order": "none"}, "notes_on_the_results": {"notes": ["The band edges are HSE06's, by our DFT code, 7.6 eV apart. Aligned by the mean electrostatic potential, HSE06's valence-band top lies 0.55 eV below r²SCAN's, and its conduction-band bottom 0.25 eV above r²SCAN's, whose gap is 6.82 eV with the supercell's settings. Unless it is said below, a deep level stays put while those edges move, so its depth changes by that edge's shift.", "The defect's levels aren't settled, since at a charge of −1 the whole cell rearranged. Started from the same rearrangement, the perfect supercell gains nothing that matters in PBEsol, so the rearrangement is the defect's own, and reaches too far for this cell.", "The study goes on without counting those runs of the defect, so none of the numbers below is settled. As the Fermi level rises through the gap, the defect's charge goes from +1 to 0. (+1/0) lies 6.48 eV above the valence-band top and 1.14 eV below the conduction-band bottom. A missing state could only deepen the donor level.", "At a charge of +1, it has 8 H at 2.09 to 2.37 Å and 1 B at 2.46 Å, and 4 H atoms have moved 0.9 to 1.1 Å off their sites. At a charge of 0, with one unpaired electron, it has 7 H at 2.14 to 2.38 Å, and 4 H atoms have moved 1.7 to 1.8 Å off their sites.", "Formation energy, not settled: 0.06 eV with the Fermi level in mid-gap (−3.75 eV at the valence-band top and 2.73 eV at the conduction-band bottom), with a chemical potential, counted from the element at 0 K, of −0.10 eV for Na, in equilibrium with solid NaH from the Materials Project and solid Na₂B₁₂H₁₂ from the Materials Project. By these energies the crystal can't form from H₂ at 1000 K and 1 bar (−0.71 eV for H), so the growth that needs the least of that gas is taken, whether or not it is the best. Where the energy is below zero, the defect would form until it had moved the Fermi level.", "At a charge of 0 the defect can capture a hole from the valence-band top, which frees 6.48 eV. Its luminescence isn't settled, since its levels aren't, so these numbers are only for information. The atoms then rearrange, by 18.6 amu^½ Å in mass-weighted distance, and give 2.08 eV to phonons, so the emission peaks at 4.40 eV. Of that relaxation, 0.57 eV is the correction for the cell's size, mostly for the ions' polarisation beyond it. The motion and its forces are only those within the cell. An atom moves by 1.5 Å or more, so that distance is too long if a like site lies nearer. By the forces that set off that motion, the phonons' mean energy is 35 meV, and so the Huang–Rhys factor is 59. That makes the band 0.64 eV wide at half its height in the cold, and 0.83 eV at 300 K. The two states' parabolas cross 2.3 eV up, which is the classical barrier to capture without light. Any error in HSE06's gap passes into these energies.", "At a charge of −1 at least one starting structure didn't settle, or rearranged the whole cell, and is left out.", "These further numbers aren't settled. Another state at a charge of −1 isn't counted, since the whole cell rearranged. If it is counted, then by r²SCAN's own states, at +1, 0 and −1, (0/−1) lies 0.76 eV below the conduction-band bottom.", "The remaining notes are on the crystal's structure and ground state.", "The crystal's relaxation began in space group P-42_1c with 12 atoms in the primitive cell, and ended within 0.03 Å of the higher symmetry of space group P4_2/nmc."], "on_the_method": {"known_error": "This sort of defect wasn't checked systematically, but donors' levels deeper than 0.1 eV were 0.4 eV from measured ones on average, and anion vacancies' 0.6 eV; formation energies were 0.5 eV off for Schottky and Frenkel pairs, nearly all in halides, and a like calculation of neutral oxygen vacancies was 0.8 eV off."}}, "run_times": {"this_property": ["Our DFT code, r²SCAN single point, 2 runs (12 atoms): 4 s (96 k-points) and 6 s (360 k-points) on 4 vCPUs (Intel Xeon).", "Our DFT code, HSE06 single point with band energies (12 atoms, 54 k-points, bands at 4 k-points): 17 s on 16 vCPUs (AMD EPYC).", "Our DFT code, r²SCAN single point with band energies (12 atoms, 245 k-points, bands at 4 k-points): 5 s on 4 vCPUs (Intel Xeon).", "Our DFT code, r²SCAN DFPT Γ-point phonons, permittivity and Born charges with their ground state (12 atoms, 96 k-points, further k-points of its own for the field's response): 15 s on 16 vCPUs (AMD EPYC).", "pydefect, finite-size charge corrections, 10 runs: 2 to 3 s each on 4 vCPUs (AMD EPYC), summing to 26 s.", "Its runs, timed or not, include those on the perfect crystal, and any on an element, but not those behind its hull of competing phases."]}}